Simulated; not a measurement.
{"material": "Rh(001) on Ta₃N₅(110) (pseudobrookite structure)", "family": "metal films on covalent crystals", "design": {"metal": "Rh(001)", "substrate": "Ta3N5(110)"}, "interface": "Rh(001) on Ta₃N₅(110) (pseudobrookite structure)", "metal_structure": "fcc", "model": "A clean film on a clean face, at 0 K. It is strained to a common cell with at least six of its atoms to a layer, and never to a smaller one or a multiple of that, even where the two lattices match, so it usually meets the face at many different sites. The work of adhesion is the work to part them, or twice the metal's surface energy if that is less. The contact angle follows from it by the Young–Dupré equation.", "method": "r²SCAN+rVV10 with PAW at 450 eV, in the DFT code. The learned potential PET-MAD searched for the face's reconstruction and the film's placing, and DFT relaxed the lowest that it found, with the ceramic's lower half held and the film's outer layers rigid. There is no dipole correction. Each material's crystal and surface energy, and an insulator's band edges, were calculated once beforehand, and aren't among this design's timed runs.", "check_against_measurements": {"summary": "This method failed its check. The work of adhesion was compared with published wetting, mostly read at second hand. Nearly all is of liquid drops, whose works were divided by 0.78, the median ratio of the liquids' measured tensions to the calculated surface energies. On 27 pairs, changes were 0.65 J/m² off, where 0.45 was allowed and predicting none gives 0.61, and the values were 0.7 J/m² too high on average, perhaps because the measured faces were oxidised. Changes of metal on one crystal were 0.44 off, against 0.70, and changes of crystal 0.92, against 0.36. The angle was not scored, and the height and the barrier are unchecked. Only six of the listed crystals were compared, and no film of Sb, Bi or a compound.", "properties": {}}, "warnings": ["A barrier below about 1 eV may be no barrier at all, since r²SCAN's Fermi level stops near its own conduction edge, which lies up to 0.8 eV below HSE06's."], "work_of_adhesion_J_per_m2": 2.58, "work_to_part_J_per_m2": 2.58, "work_to_part_before_sides_relax_J_per_m2": 3.27, "work_to_part_by_PET_MAD_J_per_m2": 1.84, "given_back_as_sides_relax_J_per_m2": {"film": 0.15, "ceramic": 0.54}, "contact_angle_degrees": 99, "metal_surface_energy_J_per_m2": 3.08, "ceramic_surface_energy_mean_of_both_faces_J_per_m2": 1.48, "first_layer_above_highest_ceramic_atom_angstrom": 1.6, "first_layer_to_nearest_ceramic_atom": {"Rh–N": {"least_angstrom": 1.94, "mean_angstrom": 2.36, "film_atoms": 8, "film_atoms_near_the_least": 6, "near_means_within_angstrom": 0.35}, "Rh–Ta": {"least_angstrom": 2.54, "mean_angstrom": 2.79, "film_atoms": 8, "film_atoms_near_the_least": 7, "near_means_within_angstrom": 0.35}}, "in_the_top_angstrom_of_a_cell_of_the_bare_face": "5 N and 3 Ta", "area_angstrom2": 56.2, "film_principal_strains": [0.0218, -0.0416], "angle_as_laid_between_film_shortest_in_plane_bond_and_face_shortest_repeat_degrees": 0.0, "k_mesh": [5, 3, 1], "electron_barrier_with_HSE06_edges_eV": 0.74, "ceramic_HSE06_gap_on_its_mesh_eV": 2.29, "barrier_range_over_the_middle_atoms_eV": 0.27, "barrier_definition": "The bulk's HSE06 conduction edge, lined up on the electrostatic potential at the slab's middle atoms, less the slab's r²SCAN+rVV10 Fermi level. The range is the span of those atoms' line-ups. That span is between single sites of a thin, relaxed slab, and isn't the mean's error. In 173 test designs the innermost atoms alone moved the mean by at most about 0.25 eV.", "bulk_HSE06_and_r2SCAN_edges_seconds_on_16_CPUs": 50, "crystals": ["Ta₃N₅ is indexed in Cmcm, with a = 3.869 Å, b = 10.242 Å, c = 10.269 Å, as DFT relaxed it. It started from the Crystallography Open Database's entry 1005006, which PET-MAD relaxed first."], "structure_relaxed_by_PET_MAD": {"cell_angstrom": [[0.0, 5.474, 0.0], [-10.269, 0.0, 0.0], [0.0, 0.0, 27.899]], "elements": ["N", "N", "N", "Ta", "Ta", "Ta", "N", "N", "N", "N", "Ta", "Ta", "Ta", "N", "N", "N", "N", "N", "N", "Ta", "Ta", "Ta", "N", "N", "N", "N", "Ta", "Ta", "Ta", "N", "N", "N", "N", "N", "N", "Ta", "Ta", "Ta", "N", "N", "N", "N", "Ta", "Ta", "Ta", "N", "N", "N", "Rh", "Rh", "Rh", "Rh", "Rh", "Rh", "Rh", "Rh", "Rh", "Rh", "Rh", "Rh", "Rh", "Rh", "Rh", "Rh", "Rh", "Rh", "Rh", "Rh", "Rh", "Rh", "Rh", "Rh", "Rh", "Rh", "Rh", "Rh", "Rh", "Rh", "Rh", "Rh"], "positions_angstrom": [[-0.776, 0.036, 5.5], [-4.36, 0.037, 5.501], [-7.702, 4.826, 5.829], [-2.567, 4.678, 6.057], [-5.754, 4.143, 6.212], [-9.651, 4.142, 6.213], [-1.256, 3.118, 6.431], [-3.881, 3.115, 6.414], [-9.062, 2.206, 6.679], [-6.342, 2.207, 6.684], [-4.527, 1.451, 7.017], [-0.609, 1.45, 7.02], [-7.702, 0.859, 7.236], [-2.568, 0.352, 7.558], [-9.551, 5.156, 7.774], [-5.855, 5.155, 7.775], [-0.764, 1.585, 9.109], [-4.371, 1.586, 9.109], [-7.702, 0.893, 9.326], [-2.568, 0.529, 9.588], [-5.751, 5.379, 9.769], [-9.652, 5.379, 9.769], [-1.223, 4.551, 10.082], [-3.912, 4.551, 10.082], [-9.051, 3.64, 10.393], [-6.352, 3.646, 10.417], [-4.519, 2.827, 10.687], [-0.62, 2.816, 10.685], [-7.723, 2.192, 10.92], [-2.549, 1.851, 11.117], [-9.485, 1.123, 11.398], [-5.937, 1.13, 11.384], [-0.723, 3.012, 12.755], [-4.358, 2.996, 12.728], [-7.763, 2.4, 12.988], [-2.552, 1.867, 13.158], [-5.67, 1.288, 13.374], [-9.645, 1.323, 13.445], [-1.184, 0.449, 13.595], [-3.888, 0.418, 13.553], [-9.019, 5.184, 14.378], [-6.286, 5.182, 14.384], [-4.415, 4.124, 14.395], [-0.665, 4.151, 14.359], [-7.658, 3.634, 14.545], [-2.536, 3.28, 14.712], [-9.612, 2.64, 15.043], [-5.839, 2.658, 14.817], [-13.663, 5.452, 16.722], [-11.131, 5.316, 16.83], [-8.606, 5.376, 16.575], [-16.262, 5.293, 16.517], [-13.559, 8.23, 16.566], [-11.026, 8.007, 16.678], [-8.464, 8.039, 16.722], [-16.164, 8.015, 16.762], [-14.926, 6.728, 18.588], [-12.367, 6.794, 18.609], [-9.805, 6.697, 18.66], [-7.24, 6.683, 18.572], [-14.942, 4.021, 18.565], [-12.385, 3.999, 18.608], [-9.798, 3.984, 18.615], [-7.235, 3.994, 18.569], [-13.656, 5.353, 20.505], [-11.089, 5.353, 20.505], [-8.521, 5.353, 20.505], [-16.223, 5.353, 20.505], [-13.656, 8.09, 20.505], [-11.089, 8.09, 20.505], [-8.521, 8.09, 20.505], [-16.223, 8.09, 20.505], [-14.94, 6.722, 22.399], [-12.372, 6.722, 22.399], [-9.805, 6.722, 22.399], [-7.238, 6.722, 22.399], [-14.94, 3.984, 22.399], [-12.372, 3.984, 22.399], [-9.805, 3.984, 22.399], [-7.238, 3.984, 22.399]]}, "structure_relaxed_by_DFT": {"cell_angstrom": [[0.0, 5.474, 0.0], [-10.269, 0.0, 0.0], [0.0, 0.0, 27.899]], "elements": ["N", "N", "N", "Ta", "Ta", "Ta", "N", "N", "N", "N", "Ta", "Ta", "Ta", "N", "N", "N", "N", "N", "N", "Ta", "Ta", "Ta", "N", "N", "N", "N", "Ta", "Ta", "Ta", "N", "N", "N", "N", "N", "N", "Ta", "Ta", "Ta", "N", "N", "N", "N", "Ta", "Ta", "Ta", "N", "N", "N", "Rh", "Rh", "Rh", "Rh", "Rh", "Rh", "Rh", "Rh", "Rh", "Rh", "Rh", "Rh", "Rh", "Rh", "Rh", "Rh", "Rh", "Rh", "Rh", "Rh", "Rh", "Rh", "Rh", "Rh", "Rh", "Rh", "Rh", "Rh", "Rh", "Rh", "Rh", "Rh"], "positions_angstrom": [[-0.776, 0.036, 5.5], [-4.36, 0.037, 5.501], [-7.702, 4.826, 5.829], [-2.567, 4.678, 6.057], [-5.754, 4.143, 6.212], [-9.651, 4.142, 6.213], [-1.256, 3.118, 6.431], [-3.881, 3.115, 6.414], [-9.062, 2.206, 6.679], [-6.342, 2.207, 6.684], [-4.527, 1.451, 7.017], [-0.609, 1.45, 7.02], [-7.702, 0.859, 7.236], [-2.568, 0.352, 7.558], [-9.551, 5.156, 7.774], [-5.855, 5.155, 7.775], [-0.764, 1.585, 9.109], [-4.371, 1.586, 9.109], [-7.702, 0.893, 9.326], [-2.568, 0.529, 9.588], [-5.751, 5.379, 9.769], [-9.652, 5.379, 9.769], [-1.223, 4.551, 10.082], [-3.912, 4.551, 10.082], [-9.042, 3.641, 10.383], [-6.358, 3.647, 10.408], [-4.526, 2.833, 10.708], [-0.61, 2.821, 10.691], [-7.717, 2.208, 10.933], [-2.544, 1.869, 11.094], [-9.497, 1.124, 11.38], [-5.928, 1.133, 11.37], [-0.717, 2.998, 12.732], [-4.348, 2.984, 12.721], [-7.756, 2.356, 12.981], [-2.567, 1.851, 13.125], [-5.685, 1.253, 13.369], [-9.635, 1.297, 13.429], [-1.185, 0.445, 13.591], [-3.889, 0.407, 13.566], [-9.007, 5.151, 14.325], [-6.312, 5.154, 14.347], [-4.398, 4.123, 14.416], [-0.684, 4.152, 14.318], [-7.643, 3.607, 14.541], [-2.527, 3.203, 14.702], [-9.642, 2.603, 15.031], [-5.82, 2.646, 14.782], [-13.652, 5.367, 16.694], [-11.127, 5.31, 16.774], [-8.608, 5.371, 16.507], [-16.241, 5.324, 16.483], [-13.591, 8.141, 16.562], [-11.043, 8.033, 16.642], [-8.472, 8.005, 16.69], [-16.185, 8.026, 16.722], [-14.935, 6.677, 18.534], [-12.367, 6.744, 18.584], [-9.811, 6.675, 18.614], [-7.254, 6.641, 18.528], [-14.944, 3.971, 18.538], [-12.372, 3.958, 18.566], [-9.795, 3.96, 18.58], [-7.238, 3.963, 18.536], [-13.658, 5.326, 20.469], [-11.091, 5.326, 20.469], [-8.524, 5.326, 20.469], [-16.226, 5.326, 20.469], [-13.658, 8.063, 20.469], [-11.091, 8.063, 20.469], [-8.524, 8.063, 20.469], [-16.226, 8.063, 20.469], [-14.942, 6.695, 22.363], [-12.375, 6.695, 22.363], [-9.808, 6.695, 22.363], [-7.24, 6.695, 22.363], [-14.942, 3.958, 22.363], [-12.375, 3.958, 22.363], [-9.808, 3.958, 22.363], [-7.24, 3.958, 22.363]]}, "run_times": ["search of a film's placings with PET-MAD (80 atoms): 108 s on 16 vCPUs (AMD EPYC).", "r²SCAN+rVV10 relaxation of a slab, 5 runs (32 to 80 atoms): 33 to 457 s each on 16 vCPUs (Intel Xeon).", "r²SCAN+rVV10 levels of a slab (80 atoms): 75 s on 16 vCPUs (Intel Xeon)."]}